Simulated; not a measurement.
{"formula": "Y12Co6Ga", "space_group": "Im-3", "property": "plasma frequency and Fermi velocity", "method": {"name": "r²SCAN", "program": "The DFT code and BoltzTraP2 26.3.1", "known_error": "In our tests on 28 metals, its plasma frequencies missed the measured ones by 13% in the median and were mostly too high, most of all in the magnets Fe and FeSn, at 1.7 and 2.6 times the measured."}, "notes": ["BoltzTraP2 interpolated the bands from 213 irreducible k-points. The sums over the Fermi surface are at 300 K, without spin–orbit coupling. The plasma frequency is Drude's, unscreened. All electrons are taken to have one mean free path λ, which isn't calculated. Correlations that make electrons heavier are left out.", "These are the figures of the magnetic order that is given, and can change much with that order.", "The remaining notes are on the crystal's structure and ground state.", "r²SCAN puts the magnetic metals Cr, Fe and Co too low in energy beside many of their compounds, so one that has been made can seem unstable, most of all where that element is among its competing phases.", "r²SCAN can give a metal moments that are too large, or that the real one lacks, and can choose the wrong order."], "values": {"plasma_frequency_eV": 1.27, "rms_fermi_velocity_1e5_m_per_s": 1.48, "resistivity_times_mean_free_path_1e-16_ohm_m2": 49.3, "spin_polarisation_of_current_percent": -29}, "structure": {"cell": {"a": 9.683}, "sites": [["Y", "24g", 0, 0.1907, 0.2998], ["Co", "12e", 0.1118, 0, 0.5], ["Ga", "2a", 0, 0, 0]], "relaxed_in": "r²SCAN", "starting_structure": "a calculated one from the Alexandria database"}, "ground_state": {"method": "r²SCAN", "program": "dft", "energy_above_hull_meV_per_atom": 29, "magnetic_order": "ferrimagnetic"}, "notes_on_the_results": {"notes": ["The mean plasma frequency is 0.76 eV for the majority spin and 1.02 eV for the minority spin, which add in squares. In these sums the two spins have 0.16 and 0.52 states per eV and atom, with root-mean-square velocities of 1.83 and 1.35 × 10⁵ m/s. With one relaxation time, the current's spin polarisation is 29%, in favour of the minority spin."]}, "run_times": {"this_property": ["r²SCAN single point with band energies, 7 runs (19 atoms, 6×6×6 k-mesh, spin-polarised): from 25 s (bands at 18 k-points) to 2.0 min (bands at 320 k-points) on 16 vCPUs (AMD EPYC), summing to 8.4 min.", "BoltzTraP2, band interpolation and Boltzmann transport, 4 runs (19 atoms): from 4 s (21 bands, 18 irreducible k-points) to 5 s (22 bands, 213 irreducible k-points) on 4 vCPUs (Intel Xeon), summing to 17 s.", "Together these used 2.3 vCPU-hours."]}}